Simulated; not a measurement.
{"material": "amorphous Al₂Si₂O₇ on monolayer WS₂", "family": "amorphous insulators on monolayer channels", "design": {"channel": "WS2", "host": "Al", "guest": "Si", "share": 0.5, "nitrogen": 0}, "what": "one periodic stack of amorphous Al₂Si₂O₇ and monolayer WS₂, with two interfaces", "formula": "Al24W12H8O88S24Si24", "method": "A stack is periodic, with one perfect trigonal prismatic sheet of 12 formula units between the two faces of a film of the insulator. The film was melted and quenched alone by the learned potential PET-MAD, with every mass set to 25 u, and four hydrogens on each face, which extra anions balance (two H₂O in an oxide). Restraints kept it within 21 Å, the anions apart, and each hydrogen on an anion near its face. That potential, with D3's dispersion, laid the sheet on the film and set the stack's height. Then r²SCAN+rVV10 relaxed its atoms for up to about eight steps at Γ, and r²SCAN at one other k-point lined up the sheet and the film's middle by the potentials at their atoms. The insulator's edges are medians over 6 cells of the glass alone, which PET-MAD quenched and r²SCAN relaxed. They are from PBE0 with 1/ε∞ of exact exchange, in one snapshot of PET-MAD's zero-point and 300 K vibrations. The sheet is cut from the 2H crystal, as r²SCAN+rVV10 relaxes that. Its edges are the free sheet's in HSE06, each moved as spin–orbit coupling moves r²SCAN's. The code is our DFT code, but for the crystal, the spin–orbit shifts and the glass's ε∞, which are VASP's.", "check_against_measurements": {"summary": "This method failed its check, against 20 barriers for holes by photoemission on MoS₂ and WS₂ of one or more layers. A change of insulator was 1.31 eV off (root mean square), where 0.5 was allowed and predicting no change gives 1.28. The values were 1.0 eV off, and the worst, one each of TiO₂ and ZnO, 2.5 eV. Three changes of channel on silica were 0.95 eV off, against 0.57. Six conduction edges by internal photoemission were from 0.4 eV too low to 1.4 eV too high. These figures are from before hydrogen was tethered to the anions in the melt. The channel's gap, which the barrier for electrons subtracts, is unchecked, as are the density, the permittivity and the bonds.", "properties": {}}, "caveats": ["The barriers rest on the dipoles of the film's faces, which the potential and the assumed amount of hydrogen set, and the standard errors leave that out. The potential feels no long-range field, and nothing keeps a film unpolarised. So a stack's barriers are for the film's middle, between faces whose own can differ by 2 eV. An insulator that is grown on a sheet may meet it quite differently, and its screening of the sheet's gap isn't included.", "A stack has a gap if r²SCAN gives it over 0.3 eV at its one k-point. The others are averaged in, and the mean is unsound if they are the majority.", "By our own rule, a cell is partly crystallised if its cations' strongest Bragg peak is over half a perfect crystal's. Glassy ones have 0.15 to 0.4 of it, and some lie between.", "The hybrid's gaps of these glasses can miss those of real films by about 2 eV either way. Silica's is 9.9 eV against a measured 8.9 (Afanas'ev and Stesmans, 2000).", "The quick quench leaves defects in some films, such as molecules of water, or silicon with under four anions."], "against_photoemission": "This very pair wasn't compared. In the check's Al₂O₃ on monolayer WS₂, the barrier for holes is 0.32 eV above one group's measured value. In the check's SiO₂ on monolayer WS₂, the barrier for holes is 0.97 eV above one group's measured value. In the check's SiO₂ on multilayer WS₂, the insulator's conduction edge over the channel's valence edge is 0.59 eV above one group's measured value, and the barrier for holes is 0.85 eV above one group's measured value. This design may miss by another amount.", "this_stack": {"electron_barrier_ev": 2.932, "hole_barrier_ev": 3.533, "r2scan_gap_at_one_k_point_ev": 2.476}, "mean_of_all_stacks": {"electron_barrier_ev": 2.26, "hole_barrier_ev": 4.204, "percent_with_a_gap": 100.0}, "partly_crystallised": false, "strongest_bragg_peak_of_the_cations": 0.26, "closest_pair_across_without_hydrogen": {"atoms": "S–O", "angstrom": 3.08}, "hydrogens_on_no_anion": 0, "oxygens_with_two_or_more_hydrogens": 2, "silicons_with_under_four_anions": 0, "quench_ps": 14.1, "structure_from_learned_potential": {"lattice_angstrom": [[10.97, 0.0, 0.0], [-5.485, 9.5, 0.0], [0.0, 0.0, 26.579]], "sites_fractional": [["W", 0.1569, 0.6438, 0.0541], ["S", 0.8272, 0.3127, 0.9971], ["S", 0.8255, 0.3126, 0.1141], ["W", 0.3245, 0.9795, 0.0548], ["S", 0.9906, 0.6456, 0.9961], ["S", 0.9926, 0.6448, 0.1143], ["W", 0.1585, 0.1451, 0.0561], ["S", 0.8257, 0.8126, 0.9971], ["S", 0.8244, 0.8119, 0.1149], ["W", 0.3258, 0.4792, 0.055], ["S", 0.9921, 0.1446, 0.9975], ["S", 0.9919, 0.1458, 0.1148], ["W", 0.4936, 0.8121, 0.0543], ["S", 0.1583, 0.4771, 0.996], ["S", 0.1592, 0.4801, 0.1138], ["W", 0.4925, 0.3128, 0.0555], ["S", 0.156, 0.9778, 0.9977], ["S", 0.1595, 0.9788, 0.1146], ["W", 0.6586, 0.6456, 0.0555], ["S", 0.3248, 0.3109, 0.9967], ["S", 0.3259, 0.3132, 0.1142], ["W", 0.825, 0.9784, 0.056], ["S", 0.4927, 0.6449, 0.9959], ["S", 0.4919, 0.6464, 0.1138], ["W", 0.6591, 0.1456, 0.0553], ["S", 0.325, 0.8126, 0.9957], ["S", 0.325, 0.8111, 0.1111], ["W", 0.8258, 0.4795, 0.0554], ["S", 0.4924, 0.146, 0.9967], ["S", 0.4919, 0.1451, 0.1139], ["W", 0.9912, 0.8111, 0.0561], ["S", 0.6594, 0.4795, 0.9966], ["S", 0.6593, 0.4793, 0.1143], ["W", 0.9929, 0.3123, 0.0557], ["S", 0.6608, 0.9805, 0.9964], ["S", 0.6577, 0.9789, 0.114], ["O", 0.9233, 0.6524, 0.3338], ["O", 0.8843, 0.1819, 0.6092], ["O", 0.5377, 0.1534, 0.4335], ["O", 0.2336, 0.1541, 0.5554], ["O", 0.1881, 0.4462, 0.4796], ["O", 0.5859, 0.7349, 0.6989], ["Si", 0.8255, 0.0953, 0.7373], ["Al", 0.0934, 0.4964, 0.4407], ["O", 0.4272, 0.5214, 0.5331], ["O", 0.0893, 0.5201, 0.8763], ["Al", 0.3373, 0.7706, 0.4399], ["O", 0.6905, 0.6486, 0.49], ["O", 0.9244, 0.2437, 0.7089], ["O", 0.222, 0.4901, 0.7982], ["Al", 0.4077, 0.2513, 0.5721], ["O", 0.4325, 0.9121, 0.5738], ["Si", 0.5536, 0.4964, 0.5122], ["O", 0.9818, 0.9565, 0.8627], ["O", 0.4621, 0.1495, 0.5325], ["O", 0.4632, 0.8504, 0.3944], ["O", 0.7484, 0.4624, 0.2646], ["O", 0.6753, 0.9149, 0.6231], ["O", 0.673, 0.3409, 0.7988], ["O", 0.8584, 0.9946, 0.2421], ["O", 0.0349, 0.6097, 0.4561], ["O", 0.3291, 0.4411, 0.8755], ["Al", 0.2312, 0.1601, 0.7867], ["O", 0.1981, 0.4639, 0.3195], ["Si", 0.1431, 0.8382, 0.666], ["Si", 0.5223, 0.2322, 0.7762], ["O", 0.1408, 0.2218, 0.8207], ["O", 0.071, 0.6074, 0.7848], ["Al", 0.1967, 0.7821, 0.2692], ["O", 0.6818, 0.4304, 0.6546], ["Si", 0.2816, 0.1041, 0.3036], ["O", 0.3556, 0.7143, 0.4975], ["O", 0.4393, 0.1977, 0.2821], ["O", 0.4628, 0.647, 0.338], ["Si", 0.3054, 0.6158, 0.3444], ["Si", 0.5551, 0.2757, 0.6591], ["Si", 0.761, 0.8814, 0.284], ["O", 0.2102, 0.8955, 0.6093], ["O", 0.5827, 0.422, 0.5613], ["O", 0.6743, 0.3222, 0.3541], ["O", 0.5174, 0.4499, 0.3156], ["Al", 0.9176, 0.1639, 0.3943], ["Si", 0.7041, 0.4207, 0.8533], ["O", 0.9013, 0.916, 0.3223], ["Si", 0.6775, 0.8937, 0.6809], ["O", 0.9022, 0.4993, 0.5877], ["Si", 0.0324, 0.3719, 0.332], ["O", 0.6835, 0.3023, 0.8954], ["Si", 0.1352, 0.0524, 0.4094], ["O", 0.9982, 0.8512, 0.5011], ["O", 0.2242, 0.8724, 0.5142], ["O", 0.6637, 0.9288, 0.3129], ["Al", 0.4594, 0.4644, 0.8264], ["O", 0.2573, 0.897, 0.7105], ["O", 0.861, 0.9827, 0.7035], ["O", 0.6999, 0.6666, 0.374], ["O", 0.5075, 0.0532, 0.3436], ["O", 0.2429, 0.9355, 0.3068], ["O", 0.1669, 0.1175, 0.2701], ["O", 0.0334, 0.8936, 0.6705], ["O", 0.8381, 0.9497, 0.5373], ["O", 0.3199, 0.8507, 0.2201], ["O", 0.1832, 0.6562, 0.5785], ["O", 0.6785, 0.0966, 0.5416], ["Al", 0.972, 0.103, 0.8416], ["Si", 0.2338, 0.6328, 0.7766], ["O", 0.198, 0.1526, 0.7223], ["O", 0.7978, 0.6877, 0.5846], ["Al", 0.5982, 0.3539, 0.3011], ["Al", 0.284, 0.2942, 0.6773], ["O", 0.3221, 0.65, 0.7246], ["Al", 0.309, 0.9221, 0.773], ["O", 0.3855, 0.4621, 0.6947], ["Al", 0.6371, 0.9358, 0.3777], ["Al", 0.001, 0.0802, 0.2844], ["Si", 0.9053, 0.5508, 0.2867], ["O", 0.7245, 0.8839, 0.4184], ["O", 0.0338, 0.6563, 0.2494], ["O", 0.4598, 0.6006, 0.4414], ["O", 0.5974, 0.4783, 0.8628], ["Si", 0.5413, 0.0786, 0.5665], ["Si", 0.4455, 0.6064, 0.7259], ["O", 0.4017, 0.2638, 0.6388], ["Si", 0.2644, 0.8228, 0.5677], ["Si", 0.5852, 0.6105, 0.3252], ["O", 0.2385, 0.0846, 0.4591], ["Si", 0.0322, 0.6077, 0.8447], ["O", 0.2395, 0.038, 0.8941], ["O", 0.5231, 0.2257, 0.7159], ["O", 0.7394, 0.1247, 0.391], ["Al", 0.1591, 0.9999, 0.5224], ["O", 0.0747, 0.4401, 0.6405], ["O", 0.5471, 0.0432, 0.2418], ["Si", 0.049, 0.5623, 0.6165], ["O", 0.9943, 0.2452, 0.8828], ["O", 0.4903, 0.3702, 0.4716], ["Si", 0.1108, 0.9258, 0.8574], ["O", 0.2484, 0.8559, 0.4164], ["O", 0.4115, 0.2912, 0.7943], ["O", 0.6771, 0.7119, 0.2778], ["Al", 0.8338, 0.7932, 0.5339], ["O", 0.5601, 0.1652, 0.6194], ["O", 0.4975, 0.5869, 0.7806], ["Al", 0.0409, 0.0452, 0.6853], ["O", 0.8649, 0.5418, 0.8519], ["Si", 0.9905, 0.2743, 0.6506], ["Al", 0.0902, 0.7869, 0.4587], ["O", 0.9772, 0.2022, 0.3241], ["O", 0.0625, 0.6674, 0.6623], ["O", 0.3202, 0.7875, 0.8023], ["O", 0.248, 0.1224, 0.3631], ["Al", 0.4339, 0.1926, 0.469], ["O", 0.2411, 0.6094, 0.4001], ["O", 0.2881, 0.7411, 0.3168], ["O", 0.1073, 0.2165, 0.6521], ["Al", 0.8921, 0.7758, 0.3604], ["Al", 0.6396, 0.7074, 0.4337], ["O", 0.0348, 0.1177, 0.4156], ["O", 0.6622, 0.0068, 0.7184], ["O", 0.0859, 0.7697, 0.8654], ["O", 0.9471, 0.4308, 0.3039], ["O", 0.8528, 0.0865, 0.7954], ["Al", 0.7585, 0.5222, 0.5996], ["Si", 0.6157, 0.1754, 0.3812], ["O", 0.453, 0.0754, 0.7952], ["O", 0.0007, 0.356, 0.3945], ["Al", 0.775, 0.0327, 0.5742], ["O", 0.0297, 0.8764, 0.4047], ["Al", 0.1512, 0.4035, 0.8538], ["Al", 0.3475, 0.9027, 0.3583], ["O", 0.1799, 0.9781, 0.7998], ["Si", 0.3508, 0.564, 0.4893], ["H", 0.5133, 0.1014, 0.2591], ["H", 0.589, 0.0136, 0.2684], ["H", 0.4346, 0.9418, 0.2287], ["H", 0.3074, 0.8217, 0.1849], ["H", 0.3246, 0.0333, 0.8909], ["H", 0.3438, 0.4065, 0.9071], ["H", 0.9244, 0.2648, 0.8965], ["H", 0.6264, 0.2948, 0.9239]]}, "structure_after_r2scan": {"lattice_angstrom": [[10.97, 0.0, 0.0], [-5.485, 9.5, 0.0], [0.0, 0.0, 26.579]], "sites_fractional": [["W", 0.1073, 0.5498, 0.0579], ["S", 0.7766, 0.2177, 0.9989], ["S", 0.7752, 0.2166, 0.117], ["W", 0.2747, 0.8841, 0.0574], ["S", 0.9413, 0.5502, 0.9988], ["S", 0.9413, 0.5496, 0.1173], ["W", 0.1089, 0.0505, 0.058], ["S", 0.7755, 0.7169, 0.9992], ["S", 0.7758, 0.7176, 0.1175], ["W", 0.2756, 0.3845, 0.0587], ["S", 0.9424, 0.0505, 0.9988], ["S", 0.9427, 0.0507, 0.117], ["W", 0.4429, 0.7177, 0.0577], ["S", 0.1094, 0.3843, 0.9992], ["S", 0.1081, 0.3838, 0.1173], ["W", 0.4422, 0.2185, 0.0578], ["S", 0.1066, 0.8825, 0.9992], ["S", 0.1089, 0.8838, 0.1172], ["W", 0.6092, 0.5506, 0.0585], ["S", 0.2753, 0.2189, 0.9992], ["S", 0.2755, 0.2171, 0.1173], ["W", 0.7758, 0.884, 0.0581], ["S", 0.4428, 0.5504, 0.9993], ["S", 0.4427, 0.5516, 0.1174], ["W", 0.6094, 0.0506, 0.0576], ["S", 0.2748, 0.7165, 0.9987], ["S", 0.275, 0.7168, 0.1158], ["W", 0.7752, 0.3837, 0.058], ["S", 0.4423, 0.0515, 0.9986], ["S", 0.4424, 0.0514, 0.116], ["W", 0.9417, 0.7165, 0.0584], ["S", 0.6091, 0.385, 0.9991], ["S", 0.6087, 0.3835, 0.1174], ["W", 0.9424, 0.217, 0.0581], ["S", 0.6096, 0.8838, 0.9987], ["S", 0.609, 0.8845, 0.117], ["O", 0.9362, 0.6802, 0.3307], ["O", 0.8992, 0.2042, 0.6081], ["O", 0.5487, 0.182, 0.4294], ["O", 0.253, 0.1763, 0.5565], ["O", 0.2041, 0.4724, 0.4778], ["O", 0.6025, 0.7589, 0.7015], ["Si", 0.8358, 0.1215, 0.7368], ["Al", 0.1083, 0.5221, 0.4393], ["O", 0.4443, 0.5508, 0.532], ["O", 0.1045, 0.5436, 0.876], ["Al", 0.3505, 0.7968, 0.4386], ["O", 0.7046, 0.6722, 0.4889], ["O", 0.9321, 0.2687, 0.7073], ["O", 0.2303, 0.5101, 0.7972], ["Al", 0.4277, 0.2668, 0.5739], ["O", 0.4449, 0.9365, 0.573], ["Si", 0.5673, 0.5203, 0.5116], ["O", 0.9871, 0.977, 0.8603], ["O", 0.476, 0.1706, 0.5277], ["O", 0.4759, 0.8768, 0.3931], ["O", 0.763, 0.4894, 0.2614], ["O", 0.6872, 0.9366, 0.624], ["O", 0.6854, 0.3648, 0.7973], ["O", 0.8701, 0.0187, 0.2409], ["O", 0.0516, 0.6371, 0.4547], ["O", 0.3414, 0.4623, 0.8748], ["Al", 0.2425, 0.1838, 0.788], ["O", 0.2118, 0.4902, 0.3175], ["Si", 0.1565, 0.861, 0.6687], ["Si", 0.534, 0.2544, 0.7756], ["O", 0.1509, 0.245, 0.8213], ["O", 0.0836, 0.6321, 0.785], ["Al", 0.2109, 0.8086, 0.2674], ["O", 0.6944, 0.457, 0.6551], ["Si", 0.2956, 0.131, 0.3018], ["O", 0.3691, 0.7404, 0.496], ["O", 0.4525, 0.2251, 0.28], ["O", 0.4763, 0.6728, 0.3365], ["Si", 0.319, 0.642, 0.3428], ["Si", 0.5637, 0.305, 0.6595], ["Si", 0.7736, 0.9067, 0.283], ["O", 0.2277, 0.921, 0.6125], ["O", 0.5977, 0.4452, 0.5602], ["O", 0.6903, 0.348, 0.3501], ["O", 0.533, 0.4762, 0.3149], ["Al", 0.9316, 0.1915, 0.3916], ["Si", 0.7189, 0.4375, 0.8533], ["O", 0.9147, 0.9429, 0.3212], ["Si", 0.6907, 0.9167, 0.682], ["O", 0.9132, 0.5207, 0.5891], ["Si", 0.0461, 0.3993, 0.3301], ["O", 0.714, 0.3225, 0.8942], ["Si", 0.148, 0.0778, 0.4075], ["O", 0.0116, 0.8787, 0.4994], ["O", 0.235, 0.898, 0.5153], ["O", 0.6767, 0.9537, 0.312], ["Al", 0.4747, 0.4838, 0.8279], ["O", 0.2673, 0.9174, 0.7142], ["O", 0.873, 0.0079, 0.704], ["O", 0.7145, 0.6934, 0.3729], ["O", 0.5215, 0.0779, 0.3408], ["O", 0.2578, 0.9625, 0.3044], ["O", 0.1795, 0.1441, 0.269], ["O", 0.0459, 0.9162, 0.6723], ["O", 0.8446, 0.9695, 0.5363], ["O", 0.3325, 0.8727, 0.217], ["O", 0.1938, 0.6815, 0.5784], ["O", 0.6924, 0.1211, 0.5423], ["Al", 0.98, 0.1265, 0.8415], ["Si", 0.2467, 0.6573, 0.7783], ["O", 0.2101, 0.1755, 0.7235], ["O", 0.8143, 0.7121, 0.5831], ["Al", 0.6128, 0.381, 0.298], ["Al", 0.2945, 0.3207, 0.6795], ["O", 0.342, 0.6818, 0.7274], ["Al", 0.3212, 0.9452, 0.7767], ["O", 0.396, 0.4874, 0.6979], ["Al", 0.6499, 0.9614, 0.3766], ["Al", 0.0132, 0.1062, 0.2824], ["Si", 0.9194, 0.5778, 0.2839], ["O", 0.7373, 0.9099, 0.4175], ["O", 0.0493, 0.6819, 0.2468], ["O", 0.4749, 0.628, 0.44], ["O", 0.607, 0.4877, 0.8649], ["Si", 0.5516, 0.1019, 0.564], ["Si", 0.4609, 0.6324, 0.729], ["O", 0.4139, 0.2987, 0.6397], ["Si", 0.2757, 0.8487, 0.5689], ["Si", 0.5994, 0.6368, 0.3244], ["O", 0.2498, 0.1104, 0.4578], ["Si", 0.0447, 0.6298, 0.8451], ["O", 0.2323, 0.0491, 0.9012], ["O", 0.5325, 0.2453, 0.7151], ["O", 0.7527, 0.151, 0.3889], ["Al", 0.173, 0.0268, 0.5213], ["O", 0.0887, 0.4639, 0.6397], ["O", 0.5602, 0.0681, 0.2378], ["Si", 0.0615, 0.5864, 0.617], ["O", 0.0019, 0.2678, 0.8826], ["O", 0.5026, 0.3965, 0.4703], ["Si", 0.1161, 0.9459, 0.8592], ["O", 0.2627, 0.884, 0.4155], ["O", 0.4238, 0.3134, 0.7937], ["O", 0.6907, 0.7373, 0.2767], ["Al", 0.8467, 0.8166, 0.5324], ["O", 0.5572, 0.1964, 0.6145], ["O", 0.5128, 0.6103, 0.7834], ["Al", 0.0534, 0.0681, 0.6866], ["O", 0.8772, 0.5618, 0.8528], ["Si", 0.0028, 0.2981, 0.65], ["Al", 0.1046, 0.8136, 0.4579], ["O", 0.9901, 0.2293, 0.322], ["O", 0.0761, 0.6905, 0.6632], ["O", 0.3312, 0.8098, 0.806], ["O", 0.2626, 0.1472, 0.3617], ["Al", 0.4459, 0.2194, 0.4662], ["O", 0.2548, 0.6359, 0.3984], ["O", 0.301, 0.7671, 0.3153], ["O", 0.1187, 0.24, 0.6538], ["Al", 0.9058, 0.8022, 0.3587], ["Al", 0.6546, 0.7337, 0.433], ["O", 0.048, 0.1438, 0.4127], ["O", 0.6727, 0.031, 0.718], ["O", 0.0948, 0.7908, 0.8655], ["O", 0.9606, 0.4581, 0.3021], ["O", 0.8637, 0.1155, 0.7948], ["Al", 0.7705, 0.5461, 0.5994], ["Si", 0.6296, 0.2019, 0.3778], ["O", 0.4704, 0.0994, 0.7959], ["O", 0.0151, 0.3831, 0.3925], ["Al", 0.7856, 0.0532, 0.5749], ["O", 0.043, 0.9022, 0.403], ["Al", 0.1625, 0.4237, 0.8533], ["Al", 0.3615, 0.9295, 0.3568], ["O", 0.1979, 0.0059, 0.8037], ["Si", 0.3664, 0.5911, 0.4879], ["H", 0.5266, 0.1267, 0.2544], ["H", 0.5999, 0.0386, 0.2651], ["H", 0.4442, 0.962, 0.2229], ["H", 0.3146, 0.8203, 0.1856], ["H", 0.3069, 0.0287, 0.9072], ["H", 0.3637, 0.4466, 0.9084], ["H", 0.9308, 0.2891, 0.8938], ["H", 0.6257, 0.2357, 0.8973]]}, "definitions": "The barrier for holes is the channel's valence edge less the insulator's, and that for electrons is the insulator's conduction edge less the channel's. By our own rule, the glass's valence edge passes over one filled level for every 20 anions, which in oxides usually puts it 0.2 to 0.7 eV under the highest, and with nitrogen can put it further. Its conduction edge passes over up to as many empty levels that are spread over fewer than ten atoms.", "run_times": ["r²SCAN and HSE06 on the channel in our DFT code, 2 runs (3 to 12 atoms): 22 to 28 s each on 16 vCPUs (AMD EPYC, Intel Xeon).", "melt, quench and vibrations of the glass with PET-MAD, 6 runs (121 atoms): 1,973 to 2,787 s each on 4 vCPUs (AMD EPYC).", "r²SCAN relaxation of the glass in our DFT code, 6 runs (121 atoms): 88 to 274 s each on 16 vCPUs (AMD EPYC).", "levels of the glass in our DFT code, once with HSE06 and twice with dielectric-dependent PBE0, 6 runs (121 atoms): 221 to 248 s each on 16 vCPUs (AMD EPYC).", "melt and quench of the film with PET-MAD, 16 runs (144 atoms): 880 to 1,830 s each on 4 vCPUs (AMD EPYC, Intel Xeon).", "relaxation of the sheet on the film with PET-MAD and D3, 16 runs (180 atoms): 445 to 787 s each on 4 vCPUs (AMD EPYC).", "r²SCAN+rVV10 relaxation of the stack in our DFT code, 16 runs (180 atoms): 59 to 213 s each on 16 vCPUs (AMD EPYC, Intel Xeon)."]}